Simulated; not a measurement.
{"formula": "Zr2MnZn16", "space_group": "R3m", "property": "relaxed structure and formation energy", "method": {"name": "r²SCAN", "program": "dft", "known_error": "On magnetic metals in our tests, it missed measured formation enthalpies by 0.08 eV per atom and volumes by 2% on average. Its competing phases and elements may have used any of our builds. Put on one zero, their energies agreed within 0.13 meV per atom in nine of ten, but about one magnetic run in fifty ended in another state."}, "notes": ["A learned potential took the relaxation's first steps, and DFT finished it. No distortion of lower symmetry was looked for, except any that an order of spins or orbitals brings, so the crystal may be unstable against one.", "The hull is built from a list of measured and predicted phases of these elements, in the same method. Most of those were relaxed by a learned potential and then loosely by DFT, which in a few left the potential's cell as it was.", "In our tests the cohesive energies of 22 transition metals missed by 0.4 eV per atom on average, and a compound carries its elements' errors in proportion.", "The states at the Fermi level are averaged over about 0.1 eV.", "A label such as Zr1 counts that element's sites, in the structure's order.", "The formation energy is relative to ω-Zr (lower in r²SCAN than its usual form), antiferromagnetic δ-Mn (lower in r²SCAN than its usual form) and hcp Zn.", "Our list of phases has no other structure of this formula, so none was compared.", "r²SCAN can give a metal moments that are too large, or that the real one lacks, and can choose the wrong order."], "values": {"formation_energy_eV_per_atom": -0.182, "energy_above_hull_meV_per_atom": 15, "cohesive_energy_eV_per_atom": 2.19, "band_gap_eV": 0.0, "states_at_fermi_level_per_eV_per_atom": 0.25, "unenhanced_sommerfeld_coefficient_mJ_per_K2_per_mol_of_atoms": 0.58, "density_g_per_cm3": 7.6, "volume_Å3_per_atom": 14.76, "magnetic_order": "antiferromagnetic", "kind_of_order_is_decided_in_this_method": true, "net_moment_μB_per_formula_unit": 0.0, "dimensions_of_bonding": 3, "is_polar": true, "nearest_neighbours_Å": {"Zn–Zn": 2.47, "Mn–Zn": 2.62, "Zr–Zn": 2.95, "Zr–Mn": 3.0}, "neighbours": {"Zr1": "19 Zn at 2.95 to 3.35 Å", "Zr2": "1 Mn at 3.00 Å and 18 Zn at 3.07 to 3.44 Å", "Mn": "13 Zn at 2.62 to 2.87 Å and 1 Zr at 3.00 Å", "Zn1": "1 Mn at 2.62 Å, 12 Zn (3 at 2.63, 3 at 2.81 and 6 at 2.95 Å) and 1 Zr at 2.95 Å", "Zn2": "8 Zn at 2.47 to 2.70 Å, 1 Mn at 2.79 Å and 3 Zr (1 at 3.07, 1 at 3.17 and 1 at 3.44 Å)", "Zn3": "9 Zn at 2.50 to 2.63 Å, 1 Mn at 2.67 Å and 2 Zr at 3.28 and 3.35 Å [icosahedron]", "Zn4": "9 Zn at 2.47 to 2.81 Å and 3 Zr (1 at 3.08, 1 at 3.28 and 1 at 3.32 Å) [distorted icosahedron]", "Zn5": "9 Zn at 2.50 to 2.95 Å, 1 Mn at 2.87 Å and 2 Zr at 3.07 and 3.08 Å"}, "lowest_mixture_of_other_formulas": [{"formula": "Zr5Zn39", "space_group": "C2/m", "share_of_atoms": 0.853, "formation_energy_eV_per_atom": -0.203, "structure_is_from": "the Materials Project"}, {"formula": "MnZn", "space_group": "Pm-3m", "share_of_atoms": 0.105, "formation_energy_eV_per_atom": -0.111, "structure_is_from": "the Materials Project"}, {"formula": "ZrZn4", "space_group": "Fm-3m", "share_of_atoms": 0.042, "formation_energy_eV_per_atom": -0.284, "structure_is_by_analogy": true}], "energy_above_that_mixture_meV_per_atom": 15}, "structure": {"cell": {"a": 8.72, "c": 12.775}, "sites": [["Zr", "3a", 0, 0, 0], ["Zr", "3a", 0, 0, 0.3285], ["Mn", "3a", 0, 0, 0.5634], ["Zn", "3a", 0, 0, 0.7688], ["Zn", "9b", 0.1642, 0.8358, 0.1422], ["Zn", "9b", 0.1666, 0.8334, 0.4936], ["Zn", "9b", 0.1751, 0.8249, 0.8427], ["Zn", "18c", 0.0357, 0.3688, 0.3263]], "relaxed_in": "r²SCAN", "before_relaxation": {"source": "a calculated one from the Alexandria database", "space_group": "R3m", "cell": {"a": 8.816, "c": 12.952}, "sites": [["Zr", "3a", 0, 0, 0], ["Zr", "3a", 0, 0, 0.3349], ["Mn", "3a", 0, 0, 0.563], ["Zn", "3a", 0, 0, 0.7676], ["Zn", "9b", 0.1664, 0.8336, 0.1414], ["Zn", "9b", 0.167, 0.833, 0.4954], ["Zn", "9b", 0.1781, 0.8219, 0.8453], ["Zn", "18c", 0.0366, 0.3697, 0.3273]]}}, "run_times": {"relaxation_and_ground_state": ["The learned potential PET-OMat, first guess at the structure, which DFT may not use (19 atoms): 11 s on 4 vCPUs (AMD EPYC).", "r²SCAN single point, 2 runs (19 atoms, spin-polarised): 11 s (32 k-points) and 18 s (112 k-points, light settings) on 4 vCPUs (AMD EPYC).", "r²SCAN single point, 6 runs (spin-polarised): from 18 s (19 atoms, 128 k-points, light settings) to 75 s (38 atoms, 196 k-points) on 16 vCPUs, summing to 4.3 min.", "r²SCAN relaxation, 2 runs (spin-polarised): 25 s (19 atoms, 175 k-points, 5 steps) and 77 s (38 atoms, 108 k-points, 4 steps) on 16 vCPUs.", "r²SCAN single point with band energies (38 atoms, 196 k-points, bands at 60 k-points, spin-polarised): 82 s on 16 vCPUs (AMD EPYC).", "Together these used 2.0 vCPU-hours."]}}